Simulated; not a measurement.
{"material": "amorphous Mg₀.₆Be₀.₄O₁ on GaN", "family": "amorphous insulators on GaN and silicon carbide", "design": {"channel": "GaN", "host": "Mg", "guest": "Be", "share": 0.4, "nitrogen": 0}, "what": "one periodic stack of amorphous Mg₀.₆Be₀.₄O₁ and GaN(0001), with two interfaces", "formula": "Be29Ga120Mg44H18N120O82", "method": "Quenched from the melt with the learned potential PET-MAD, and partly relaxed in r²SCAN with the channel's inner planes held. The barriers use this stack's line-up, HSE06 edges for the channel, and dielectric-dependent PBE0 edges for the vibrating glass. The channel is two mirrored halves, whose backs are capped with hydrogen and face each other across a gap.", "check_against_measurements": {"summary": "Barriers for holes were compared with 18 photoemission values from three groups, mostly of simple oxides on GaN. A change of insulator within one group's values was 0.63 eV off, against 1.03 eV for predicting no change, but among the metal oxides alone it was hardly better than predicting no change. Barriers for electrons failed the same check (1.6 eV off, no better than no change), and oxynitrides, the interface's own dipole and the other properties are unchecked.", "properties": {"barrier for holes": {"bar": "missed, with an error in a change of 0.63 eV, where 0.5 was allowed and predicting no change gives 1.03", "least_change_taken_as_resolved": "0.65 eV"}}, "failed": {"barrier for electrons": "an error in a change of 1.63 eV, against a bar of 0.50 and 1.60 for predicting no change"}}, "known_limit": "Against 12 measured cases on GaN and SiC, ten of this method's conduction edges were within about 0.8 eV, as often high as low. MgO's was about 3 eV too low, and that of an oxide of Al and Ti 1.5 eV too high. So a change in the barrier for electrons between insulators was no better than predicting none.", "caveats": ["By our own rule, a cell is partly crystallised if its cations' strongest Bragg peak is over half a perfect crystal's. Glassy ones have 0.15 to 0.4 of it, and some lie between.", "The hybrid's gaps of these glasses can miss those of real films by about 2 eV either way. Silica's is 9.9 eV against a measured 8.9 (Afanas'ev and Stesmans, 2000), and MgO's barriers on GaN are 2.3 eV for holes and 0.1 for electrons, against a measured 1.2 and 2.8 (Supardan and colleagues, 2019)."], "why_null": "On GaN, this method put the conduction edge about 3 eV too low for MgO, and 1.5 eV too high for an oxide of Al and Ti, so it gives no barrier for electrons for insulators like those.", "against_photoemission": "This very pair wasn't compared. In the check's MgO on GaN, the insulator's conduction edge over the channel's valence edge is 2.91 eV below one group's measured value, and the barrier for holes is 1.12 eV above one group's measured value. This design may miss by another amount.", "quench_ps": 14.1, "partly_crystallised": false, "strongest_bragg_peak_of_the_cations": 0.129, "barriers_ev": {"electrons": null, "holes": 1.683}, "r2scan_gap_at_one_k_point_ev": 2.184, "largest_force_left_ev_angstrom": 0.082, "structure_from_learned_potential": {"lattice_angstrom": [[9.567, 5.524, 0.0], [-9.567, 5.524, 0.0], [0.0, 0.0, 46.65]], "sites_fractional": [["Ga", 0.9992, 0.4978, 0.6], ["Ga", 0.1605, 0.829, 0.6006], ["Ga", 0.9989, 0.0014, 0.6035], ["Ga", 0.1742, 0.3391, 0.6035], ["Ga", 0.3353, 0.6645, 0.5992], ["Ga", 0.3341, 0.1641, 0.6032], ["Ga", 0.5036, 0.4964, 0.6034], ["Ga", 0.6709, 0.8326, 0.5973], ["Ga", 0.4977, 0.9987, 0.5989], ["Ga", 0.6642, 0.3251, 0.6022], ["Ga", 0.8331, 0.6631, 0.6012], ["Ga", 0.8357, 0.1638, 0.5994], ["N", 0.168, 0.6653, 0.5875], ["N", 0.3302, 0.9966, 0.5876], ["N", 0.1683, 0.1676, 0.5894], ["N", 0.3394, 0.5008, 0.5878], ["N", 0.5002, 0.8329, 0.5863], ["N", 0.5005, 0.329, 0.5885], ["N", 0.6665, 0.6628, 0.5877], ["N", 0.8377, 0.9997, 0.5864], ["N", 0.667, 0.1622, 0.5871], ["N", 0.8283, 0.4927, 0.5872], ["N", 0.9976, 0.8347, 0.5877], ["N", 0.0037, 0.3323, 0.5878], ["Ga", 0.1668, 0.6667, 0.5454], ["Ga", 0.3324, 0.0, 0.5457], ["Ga", 0.1668, 0.1668, 0.5469], ["Ga", 0.3342, 0.4993, 0.546], ["Ga", 0.4997, 0.8334, 0.5447], ["Ga", 0.5, 0.3327, 0.5464], ["Ga", 0.6663, 0.6647, 0.5457], ["Ga", 0.8352, 0.0005, 0.545], ["Ga", 0.6671, 0.1669, 0.5453], ["Ga", 0.8321, 0.4987, 0.5457], ["Ga", 0.9993, 0.834, 0.546], ["Ga", 0.0015, 0.3335, 0.5459], ["N", 0.0, 0.5, 0.5321], ["N", 0.1667, 0.8333, 0.5321], ["N", 0.0, 0.0, 0.5321], ["N", 0.1667, 0.3333, 0.5321], ["N", 0.3333, 0.6667, 0.5321], ["N", 0.3333, 0.1667, 0.5321], ["N", 0.5, 0.5, 0.5321], ["N", 0.6667, 0.8333, 0.5321], ["N", 0.5, 0.0, 0.5321], ["N", 0.6667, 0.3333, 0.5321], ["N", 0.8333, 0.6667, 0.5321], ["N", 0.8333, 0.1667, 0.5321], ["Ga", 0.0, 0.5, 0.4901], ["Ga", 0.1667, 0.8333, 0.4901], ["Ga", 0.0, 0.0, 0.4901], ["Ga", 0.1667, 0.3333, 0.4901], ["Ga", 0.3333, 0.6667, 0.4901], ["Ga", 0.3333, 0.1667, 0.4901], ["Ga", 0.5, 0.5, 0.4901], ["Ga", 0.6667, 0.8333, 0.4901], ["Ga", 0.5, 0.0, 0.4901], ["Ga", 0.6667, 0.3333, 0.4901], ["Ga", 0.8333, 0.6667, 0.4901], ["Ga", 0.8333, 0.1667, 0.4901], ["N", 0.1667, 0.6667, 0.4764], ["N", 0.3333, 1.0, 0.4764], ["N", 0.1667, 0.1667, 0.4764], ["N", 0.3333, 0.5, 0.4764], ["N", 0.5, 0.8333, 0.4764], ["N", 0.5, 0.3333, 0.4764], ["N", 0.6667, 0.6667, 0.4764], ["N", 0.8333, 1.0, 0.4764], ["N", 0.6667, 0.1667, 0.4764], ["N", 0.8333, 0.5, 0.4764], ["N", 0.0, 0.8333, 0.4764], ["N", 1.0, 0.3333, 0.4764], ["Ga", 0.1667, 0.6667, 0.4344], ["Ga", 0.3333, 1.0, 0.4344], ["Ga", 0.1667, 0.1667, 0.4344], ["Ga", 0.3333, 0.5, 0.4344], ["Ga", 0.5, 0.8333, 0.4344], ["Ga", 0.5, 0.3333, 0.4344], ["Ga", 0.6667, 0.6667, 0.4344], ["Ga", 0.8333, 1.0, 0.4344], ["Ga", 0.6667, 0.1667, 0.4344], ["Ga", 0.8333, 0.5, 0.4344], ["Ga", 0.0, 0.8333, 0.4344], ["Ga", 1.0, 0.3333, 0.4344], ["N", 0.0, 0.5, 0.4207], ["N", 0.1667, 0.8333, 0.4207], ["N", 0.0, 0.0, 0.4207], ["N", 0.1667, 0.3333, 0.4207], ["N", 0.3333, 0.6667, 0.4207], ["N", 0.3333, 0.1667, 0.4207], ["N", 0.5, 0.5, 0.4207], ["N", 0.6667, 0.8333, 0.4207], ["N", 0.5, 0.0, 0.4207], ["N", 0.6667, 0.3333, 0.4207], ["N", 0.8333, 0.6667, 0.4207], ["N", 0.8333, 0.1667, 0.4207], ["Ga", 0.0, 0.5, 0.3788], ["Ga", 0.1667, 0.8333, 0.3788], ["Ga", 0.0, 0.0, 0.3788], ["Ga", 0.1667, 0.3333, 0.3788], ["Ga", 0.3333, 0.6667, 0.3788], ["Ga", 0.3333, 0.1667, 0.3788], ["Ga", 0.5, 0.5, 0.3788], ["Ga", 0.6667, 0.8333, 0.3788], ["Ga", 0.5, 0.0, 0.3788], ["Ga", 0.6667, 0.3333, 0.3788], ["Ga", 0.8333, 0.6667, 0.3788], ["Ga", 0.8333, 0.1667, 0.3788], ["N", 0.1667, 0.6667, 0.365], ["N", 0.3333, 1.0, 0.365], ["N", 0.1667, 0.1667, 0.365], ["N", 0.3333, 0.5, 0.365], ["N", 0.5, 0.8333, 0.365], ["N", 0.5, 0.3333, 0.365], ["N", 0.6667, 0.6667, 0.365], ["N", 0.8333, 1.0, 0.365], ["N", 0.6667, 0.1667, 0.365], ["N", 0.8333, 0.5, 0.365], ["N", 0.0, 0.8333, 0.365], ["N", 1.0, 0.3333, 0.365], ["H", 0.3333, 1.0, 0.3432], ["H", 0.1667, 0.1667, 0.3432], ["H", 0.3333, 0.5, 0.3432], ["H", 0.5, 0.8333, 0.3432], ["H", 0.6667, 0.6667, 0.3432], ["H", 0.6667, 0.1667, 0.3432], ["H", 0.8333, 0.5, 0.3432], ["H", 0.0, 0.8333, 0.3432], ["H", 1.0, 0.3333, 0.3432], ["Ga", 0.0074, 0.5063, 0.9992], ["Ga", 0.1736, 0.8398, 0.999], ["Ga", 0.0069, 0.0087, 0.9972], ["Ga", 0.1728, 0.3364, 0.0062], ["Ga", 0.3402, 0.6713, 0.999], ["Ga", 0.346, 0.1764, 0.9984], ["Ga", 0.5178, 0.512, 0.9996], ["Ga", 0.6802, 0.8372, 0.0], ["Ga", 0.5069, 0.0037, 0.0007], ["Ga", 0.6768, 0.3401, 0.9996], ["Ga", 0.8442, 0.6736, 0.0016], ["Ga", 0.8297, 0.1606, 0.9975], ["N", 0.1733, 0.6716, 0.0137], ["N", 0.3386, 0.0053, 0.0134], ["N", 0.1758, 0.171, 0.0133], ["N", 0.3424, 0.5041, 0.0128], ["N", 0.5085, 0.8343, 0.0129], ["N", 0.5098, 0.3418, 0.0135], ["N", 0.6775, 0.6723, 0.0156], ["N", 0.8424, 0.0066, 0.0143], ["N", 0.6735, 0.1727, 0.0138], ["N", 0.8439, 0.5052, 0.0146], ["N", 0.0103, 0.8444, 0.0128], ["N", 0.0017, 0.3338, 0.011], ["Ga", 0.1673, 0.6677, 0.0553], ["Ga", 0.3338, 0.0005, 0.0552], ["Ga", 0.1675, 0.1646, 0.0558], ["Ga", 0.3366, 0.5025, 0.0559], ["Ga", 0.5017, 0.8337, 0.0551], ["Ga", 0.5014, 0.3343, 0.0552], ["Ga", 0.6681, 0.6676, 0.0563], ["Ga", 0.8347, 0.0009, 0.0553], ["Ga", 0.6679, 0.1679, 0.0554], ["Ga", 0.8342, 0.5004, 0.0558], ["Ga", 0.0017, 0.8353, 0.0551], ["Ga", 0.9978, 0.3328, 0.0554], ["N", 0.0, 0.5, 0.0694], ["N", 0.1667, 0.8333, 0.0694], ["N", 0.0, 0.0, 0.0694], ["N", 0.1667, 0.3333, 0.0694], ["N", 0.3333, 0.6667, 0.0694], ["N", 0.3333, 0.1667, 0.0694], ["N", 0.5, 0.5, 0.0694], ["N", 0.6667, 0.8333, 0.0694], ["N", 0.5, 0.0, 0.0694], ["N", 0.6667, 0.3333, 0.0694], ["N", 0.8333, 0.6667, 0.0694], ["N", 0.8333, 0.1667, 0.0694], ["Ga", 0.0, 0.5, 0.1113], ["Ga", 0.1667, 0.8333, 0.1113], ["Ga", 0.0, 0.0, 0.1113], ["Ga", 0.1667, 0.3333, 0.1113], ["Ga", 0.3333, 0.6667, 0.1113], ["Ga", 0.3333, 0.1667, 0.1113], ["Ga", 0.5, 0.5, 0.1113], ["Ga", 0.6667, 0.8333, 0.1113], ["Ga", 0.5, 0.0, 0.1113], ["Ga", 0.6667, 0.3333, 0.1113], ["Ga", 0.8333, 0.6667, 0.1113], ["Ga", 0.8333, 0.1667, 0.1113], ["N", 0.1667, 0.6667, 0.1251], ["N", 0.3333, 1.0, 0.1251], ["N", 0.1667, 0.1667, 0.1251], ["N", 0.3333, 0.5, 0.1251], ["N", 0.5, 0.8333, 0.1251], ["N", 0.5, 0.3333, 0.1251], ["N", 0.6667, 0.6667, 0.1251], ["N", 0.8333, 1.0, 0.1251], ["N", 0.6667, 0.1667, 0.1251], ["N", 0.8333, 0.5, 0.1251], ["N", 0.0, 0.8333, 0.1251], ["N", 1.0, 0.3333, 0.1251], ["Ga", 0.1667, 0.6667, 0.167], ["Ga", 0.3333, 1.0, 0.167], ["Ga", 0.1667, 0.1667, 0.167], ["Ga", 0.3333, 0.5, 0.167], ["Ga", 0.5, 0.8333, 0.167], ["Ga", 0.5, 0.3333, 0.167], ["Ga", 0.6667, 0.6667, 0.167], ["Ga", 0.8333, 1.0, 0.167], ["Ga", 0.6667, 0.1667, 0.167], ["Ga", 0.8333, 0.5, 0.167], ["Ga", 0.0, 0.8333, 0.167], ["Ga", 1.0, 0.3333, 0.167], ["N", 0.0, 0.5, 0.1807], ["N", 0.1667, 0.8333, 0.1807], ["N", 0.0, 0.0, 0.1807], ["N", 0.1667, 0.3333, 0.1807], ["N", 0.3333, 0.6667, 0.1807], ["N", 0.3333, 0.1667, 0.1807], ["N", 0.5, 0.5, 0.1807], ["N", 0.6667, 0.8333, 0.1807], ["N", 0.5, 0.0, 0.1807], ["N", 0.6667, 0.3333, 0.1807], ["N", 0.8333, 0.6667, 0.1807], ["N", 0.8333, 0.1667, 0.1807], ["Ga", 0.0, 0.5, 0.2227], ["Ga", 0.1667, 0.8333, 0.2227], ["Ga", 0.0, 0.0, 0.2227], ["Ga", 0.1667, 0.3333, 0.2227], ["Ga", 0.3333, 0.6667, 0.2227], ["Ga", 0.3333, 0.1667, 0.2227], ["Ga", 0.5, 0.5, 0.2227], ["Ga", 0.6667, 0.8333, 0.2227], ["Ga", 0.5, 0.0, 0.2227], ["Ga", 0.6667, 0.3333, 0.2227], ["Ga", 0.8333, 0.6667, 0.2227], ["Ga", 0.8333, 0.1667, 0.2227], ["N", 0.1667, 0.6667, 0.2364], ["N", 0.3333, 1.0, 0.2364], ["N", 0.1667, 0.1667, 0.2364], ["N", 0.3333, 0.5, 0.2364], ["N", 0.5, 0.8333, 0.2364], ["N", 0.5, 0.3333, 0.2364], ["N", 0.6667, 0.6667, 0.2364], ["N", 0.8333, 1.0, 0.2364], ["N", 0.6667, 0.1667, 0.2364], ["N", 0.8333, 0.5, 0.2364], ["N", 0.0, 0.8333, 0.2364], ["N", 1.0, 0.3333, 0.2364], ["H", 0.3333, 1.0, 0.2583], ["H", 0.1667, 0.1667, 0.2583], ["H", 0.3333, 0.5, 0.2583], ["H", 0.5, 0.8333, 0.2583], ["H", 0.6667, 0.6667, 0.2583], ["H", 0.6667, 0.1667, 0.2583], ["H", 0.8333, 0.5, 0.2583], ["H", 0.0, 0.8333, 0.2583], ["H", 1.0, 0.3333, 0.2583], ["O", 0.6493, 0.6438, 0.7437], ["O", 0.4153, 0.1593, 0.7953], ["Be", 0.5153, 0.2982, 0.7809], ["O", 0.6282, 0.0911, 0.9125], ["O", 0.5576, 0.5526, 0.9606], ["Be", 0.6404, 0.0683, 0.9445], ["Mg", 0.4941, 0.9413, 0.8462], ["Be", 0.7202, 0.8247, 0.9099], ["Mg", 0.2199, 0.9073, 0.8851], ["O", 0.3868, 0.4115, 0.9163], ["Mg", 0.96, 0.7372, 0.9225], ["Be", 0.7213, 0.6895, 0.9503], ["Be", 0.5494, 0.786, 0.8857], ["Be", 0.1702, 0.1158, 0.7093], ["Be", 0.2573, 0.7239, 0.7204], ["O", 0.1078, 0.9546, 0.6973], ["O", 0.3724, 0.0705, 0.9037], ["Mg", 0.3691, 0.247, 0.8945], ["O", 0.0818, 0.2847, 0.8139], ["O", 0.0679, 0.1645, 0.6978], ["Be", 0.9943, 0.2282, 0.717], ["O", 0.8997, 0.9619, 0.7781], ["Mg", 0.6206, 0.9853, 0.7883], ["O", 0.858, 0.3256, 0.8953], ["Mg", 0.2864, 0.7957, 0.6568], ["O", 0.3725, 0.274, 0.8526], ["Mg", 0.0315, 0.2238, 0.661], ["Be", 0.8411, 0.9904, 0.9504], ["O", 0.7034, 0.3761, 0.961], ["O", 0.0181, 0.5407, 0.9589], ["Be", 0.3854, 0.8753, 0.76], ["O", 0.5669, 0.1367, 0.8597], ["O", 0.413, 0.9055, 0.793], ["O", 0.4568, 0.6063, 0.6986], ["Mg", 0.8984, 0.1161, 0.8152], ["O", 0.6567, 0.4182, 0.7922], ["Mg", 0.1601, 0.5375, 0.758], ["Mg", 0.6692, 0.5958, 0.7826], ["Be", 0.1778, 0.6757, 0.9571], ["Mg", 0.9937, 0.6937, 0.7768], ["O", 0.1277, 0.629, 0.8411], ["Mg", 0.6091, 0.2917, 0.721], ["O", 0.3837, 0.0045, 0.7474], ["Mg", 0.0486, 0.0615, 0.9167], ["Mg", 0.3701, 0.5298, 0.6604], ["O", 0.4837, 0.3268, 0.749], ["Mg", 0.743, 0.5957, 0.6748], ["Mg", 0.1509, 0.2872, 0.7727], ["Be", 0.5365, 0.1346, 0.8944], ["O", 0.944, 0.7623, 0.7424], ["Mg", 0.0361, 0.4517, 0.8198], ["O", 0.3391, 0.143, 0.6425], ["Be", 0.8681, 0.2296, 0.7535], ["O", 0.6998, 0.8276, 0.8718], ["Be", 0.0321, 0.6503, 0.8648], ["O", 0.1049, 0.6195, 0.7264], ["O", 0.8376, 0.1551, 0.6396], ["Mg", 0.4769, 0.3112, 0.6639], ["O", 0.2998, 0.6432, 0.9602], ["O", 0.6614, 0.8631, 0.6361], ["O", 0.8422, 0.9851, 0.9158], ["O", 0.6132, 0.5394, 0.8508], ["Be", 0.9552, 0.6145, 0.6525], ["O", 0.3763, 0.6983, 0.64], ["O", 0.7418, 0.973, 0.6844], ["O", 0.8409, 0.3942, 0.8285], ["O", 0.6398, 0.8885, 0.7524], ["O", 0.8946, 0.9378, 0.8335], ["O", 0.4403, 0.7578, 0.8632], ["O", 0.5078, 0.0109, 0.9622], ["Mg", 0.3658, 0.02, 0.7068], ["Be", 0.2398, 0.3742, 0.9047], ["O", 0.7864, 0.1038, 0.9594], ["Mg", 0.801, 0.3601, 0.7866], ["Mg", 0.0645, 0.9562, 0.7609], ["O", 0.6465, 0.9225, 0.825], ["O", 0.8538, 0.5254, 0.9182], ["Be", 0.5602, 0.1224, 0.6573], ["O", 0.8486, 0.6618, 0.9621], ["Be", 0.3414, 0.2147, 0.7378], ["O", 0.8461, 0.6514, 0.6394], ["O", 0.5669, 0.1299, 0.6909], ["O", 0.7605, 0.7077, 0.9155], ["O", 0.0051, 0.0441, 0.9591], ["Mg", 0.5664, 0.7055, 0.838], ["O", 0.7785, 0.3033, 0.7384], ["Mg", 0.7685, 0.2524, 0.8566], ["O", 0.8597, 0.1028, 0.7341], ["Mg", 0.9431, 0.4499, 0.714], ["O", 0.368, 0.1903, 0.9596], ["O", 0.8939, 0.6517, 0.8626], ["O", 0.9861, 0.5026, 0.6388], ["O", 0.8335, 0.1164, 0.8568], ["O", 0.2803, 0.825, 0.696], ["Be", 0.802, 0.9793, 0.7557], ["O", 0.4917, 0.9722, 0.6411], ["O", 0.9993, 0.0199, 0.644], ["O", 0.8505, 0.7081, 0.8014], ["O", 0.1952, 0.4847, 0.9021], ["Be", 0.3814, 0.5252, 0.8031], ["O", 0.9185, 0.5815, 0.6853], ["O", 0.7995, 0.1728, 0.7846], ["O", 0.1204, 0.6933, 0.8936], ["O", 0.1901, 0.825, 0.9587], ["Mg", 0.8128, 0.1289, 0.8994], ["O", 0.2983, 0.4874, 0.7748], ["Mg", 0.2501, 0.6347, 0.8743], ["O", 0.011, 0.5288, 0.7832], ["O", 0.9214, 0.2885, 0.6905], ["O", 0.3042, 0.9355, 0.8471], ["Be", 0.8771, 0.8609, 0.8051], ["Mg", 0.7084, 0.5473, 0.8891], ["O", 0.1629, 0.2249, 0.8909], ["Be", 0.7632, 0.9555, 0.8492], ["Be", 0.5167, 0.8414, 0.6403], ["Be", 0.8413, 0.5172, 0.9521], ["Be", 0.7554, 0.3666, 0.9098], ["Mg", 0.0223, 0.49, 0.9134], ["Be", 0.7581, 0.0009, 0.6524], ["Mg", 0.8428, 0.3312, 0.6565], ["Mg", 0.628, 0.7902, 0.7059], ["Mg", 0.0494, 0.7528, 0.7079], ["Mg", 0.7762, 0.5356, 0.8299], ["O", 0.1881, 0.1498, 0.7479], ["O", 0.6455, 0.2726, 0.6421], ["Mg", 0.415, 0.1379, 0.8372], ["Mg", 0.8991, 0.8349, 0.8683], ["Mg", 0.7358, 0.1222, 0.7063], ["O", 0.1419, 0.8168, 0.6403], ["O", 0.1932, 0.3715, 0.6424], ["Mg", 0.423, 0.5927, 0.9355], ["Mg", 0.1582, 0.9921, 0.6561], ["Mg", 0.5147, 0.4882, 0.72], ["Mg", 0.1948, 0.2844, 0.8481], ["O", 0.6101, 0.4264, 0.6942], ["Mg", 0.5255, 0.3688, 0.9429], ["O", 0.6017, 0.3358, 0.9028], ["Mg", 0.3532, 0.0169, 0.9448], ["Mg", 0.4916, 0.6896, 0.7602], ["O", 0.0403, 0.3355, 0.7444], ["O", 0.0504, 0.9067, 0.8974], ["O", 0.7912, 0.7627, 0.6988], ["O", 0.3473, 0.7345, 0.7466], ["Mg", 0.2269, 0.8054, 0.8168], ["Be", 0.7988, 0.7201, 0.7302], ["Mg", 0.924, 0.955, 0.6869], ["O", 0.5037, 0.4822, 0.6426], ["Be", 0.3399, 0.0115, 0.7806], ["O", 0.1651, 0.8842, 0.785], ["O", 0.3404, 0.1912, 0.7046], ["O", 0.3547, 0.4809, 0.835], ["Be", 0.459, 0.4325, 0.8465], ["O", 0.5348, 0.6431, 0.798], ["O", 0.5551, 0.7629, 0.9164], ["O", 0.7377, 0.8337, 0.9633]]}, "structure_after_r2scan": {"lattice_angstrom": [[9.567, 5.524, 0.0], [-9.567, 5.524, 0.0], [0.0, 0.0, 46.65]], "sites_fractional": [["Ga", 0.9945, 0.4963, 0.6008], ["Ga", 0.1582, 0.8302, 0.6007], ["Ga", 0.9947, 0.0, 0.6037], ["Ga", 0.1695, 0.3366, 0.6039], ["Ga", 0.3309, 0.6631, 0.5992], ["Ga", 0.33, 0.1622, 0.6032], ["Ga", 0.5006, 0.4966, 0.6038], ["Ga", 0.6673, 0.832, 0.5975], ["Ga", 0.4945, 0.9977, 0.5991], ["Ga", 0.6595, 0.3239, 0.6025], ["Ga", 0.83, 0.6624, 0.6014], ["Ga", 0.8315, 0.1625, 0.5999], ["N", 0.1634, 0.6639, 0.5878], ["N", 0.3285, 0.9967, 0.5873], ["N", 0.1647, 0.1663, 0.5895], ["N", 0.3354, 0.499, 0.5882], ["N", 0.4963, 0.8317, 0.5862], ["N", 0.4967, 0.3288, 0.5888], ["N", 0.6633, 0.6623, 0.5878], ["N", 0.8341, 0.9991, 0.5865], ["N", 0.6637, 0.1618, 0.5873], ["N", 0.8249, 0.492, 0.5874], ["N", 0.9939, 0.8336, 0.5878], ["N", 0.9999, 0.3312, 0.5882], ["Ga", 0.166, 0.6665, 0.5457], ["Ga", 0.3323, 0.0001, 0.5457], ["Ga", 0.1664, 0.1667, 0.5471], ["Ga", 0.3338, 0.4989, 0.5462], ["Ga", 0.4993, 0.8334, 0.5448], ["Ga", 0.4996, 0.3327, 0.5466], ["Ga", 0.666, 0.6647, 0.5459], ["Ga", 0.835, 0.0006, 0.5451], ["Ga", 0.6667, 0.1669, 0.5455], ["Ga", 0.8317, 0.4986, 0.5459], ["Ga", 0.9988, 0.834, 0.5461], ["Ga", 0.001, 0.3335, 0.5462], ["N", 0.0, 0.5, 0.5321], ["N", 0.1667, 0.8333, 0.5321], ["N", 0.0, 0.0, 0.5321], ["N", 0.1667, 0.3333, 0.5321], ["N", 0.3333, 0.6667, 0.5321], ["N", 0.3333, 0.1667, 0.5321], ["N", 0.5, 0.5, 0.5321], ["N", 0.6667, 0.8333, 0.5321], ["N", 0.5, 0.0, 0.5321], ["N", 0.6667, 0.3333, 0.5321], ["N", 0.8333, 0.6667, 0.5321], ["N", 0.8333, 0.1667, 0.5321], ["Ga", 0.0, 0.5, 0.4901], ["Ga", 0.1667, 0.8333, 0.4901], ["Ga", 0.0, 0.0, 0.4901], ["Ga", 0.1667, 0.3333, 0.4901], ["Ga", 0.3333, 0.6667, 0.4901], ["Ga", 0.3333, 0.1667, 0.4901], ["Ga", 0.5, 0.5, 0.4901], ["Ga", 0.6667, 0.8333, 0.4901], ["Ga", 0.5, 0.0, 0.4901], ["Ga", 0.6667, 0.3333, 0.4901], ["Ga", 0.8333, 0.6667, 0.4901], ["Ga", 0.8333, 0.1667, 0.4901], ["N", 0.1667, 0.6667, 0.4764], ["N", 0.3333, 1.0, 0.4764], ["N", 0.1667, 0.1667, 0.4764], ["N", 0.3333, 0.5, 0.4764], ["N", 0.5, 0.8333, 0.4764], ["N", 0.5, 0.3333, 0.4764], ["N", 0.6667, 0.6667, 0.4764], ["N", 0.8333, 1.0, 0.4764], ["N", 0.6667, 0.1667, 0.4764], ["N", 0.8333, 0.5, 0.4764], ["N", 0.0, 0.8333, 0.4764], ["N", 1.0, 0.3333, 0.4764], ["Ga", 0.1667, 0.6667, 0.4344], ["Ga", 0.3333, 1.0, 0.4344], ["Ga", 0.1667, 0.1667, 0.4344], ["Ga", 0.3333, 0.5, 0.4344], ["Ga", 0.5, 0.8333, 0.4344], ["Ga", 0.5, 0.3333, 0.4344], ["Ga", 0.6667, 0.6667, 0.4344], ["Ga", 0.8333, 1.0, 0.4344], ["Ga", 0.6667, 0.1667, 0.4344], ["Ga", 0.8333, 0.5, 0.4344], ["Ga", 0.0, 0.8333, 0.4344], ["Ga", 1.0, 0.3333, 0.4344], ["N", 0.0, 0.5, 0.4207], ["N", 0.1667, 0.8333, 0.4207], ["N", 0.0, 0.0, 0.4207], ["N", 0.1667, 0.3333, 0.4207], ["N", 0.3333, 0.6667, 0.4207], ["N", 0.3333, 0.1667, 0.4207], ["N", 0.5, 0.5, 0.4207], ["N", 0.6667, 0.8333, 0.4207], ["N", 0.5, 0.0, 0.4207], ["N", 0.6667, 0.3333, 0.4207], ["N", 0.8333, 0.6667, 0.4207], ["N", 0.8333, 0.1667, 0.4207], ["Ga", 0.0, 0.5, 0.3788], ["Ga", 0.1667, 0.8333, 0.3788], ["Ga", 0.0, 0.0, 0.3788], ["Ga", 0.1667, 0.3333, 0.3788], ["Ga", 0.3333, 0.6667, 0.3788], ["Ga", 0.3333, 0.1667, 0.3788], ["Ga", 0.5, 0.5, 0.3788], ["Ga", 0.6667, 0.8333, 0.3788], ["Ga", 0.5, 0.0, 0.3788], ["Ga", 0.6667, 0.3333, 0.3788], ["Ga", 0.8333, 0.6667, 0.3788], ["Ga", 0.8333, 0.1667, 0.3788], ["N", 0.1667, 0.6667, 0.365], ["N", 0.3333, 1.0, 0.365], ["N", 0.1667, 0.1667, 0.365], ["N", 0.3333, 0.5, 0.365], ["N", 0.5, 0.8333, 0.365], ["N", 0.5, 0.3333, 0.365], ["N", 0.6667, 0.6667, 0.365], ["N", 0.8333, 1.0, 0.365], ["N", 0.6667, 0.1667, 0.365], ["N", 0.8333, 0.5, 0.365], ["N", 0.0, 0.8333, 0.365], ["N", 1.0, 0.3333, 0.365], ["H", 0.3333, 1.0, 0.3432], ["H", 0.1667, 0.1667, 0.3432], ["H", 0.3333, 0.5, 0.3432], ["H", 0.5, 0.8333, 0.3432], ["H", 0.6667, 0.6667, 0.3432], ["H", 0.6667, 0.1667, 0.3432], ["H", 0.8333, 0.5, 0.3432], ["H", 0.0, 0.8333, 0.3432], ["H", 1.0, 0.3333, 0.3432], ["Ga", 0.0012, 0.5035, 0.9991], ["Ga", 0.169, 0.8372, 0.9993], ["Ga", 0.0007, 0.007, 0.9973], ["Ga", 0.1683, 0.3345, 0.0057], ["Ga", 0.334, 0.6688, 0.9993], ["Ga", 0.3402, 0.1734, 0.999], ["Ga", 0.512, 0.5102, 0.0001], ["Ga", 0.6743, 0.8347, 0.0005], ["Ga", 0.5012, 0.0011, 0.001], ["Ga", 0.6706, 0.3376, 0.0], ["Ga", 0.8391, 0.6719, 0.0015], ["Ga", 0.8232, 0.1576, 0.9975], ["N", 0.1674, 0.6687, 0.0139], ["N", 0.3337, 0.0029, 0.0138], ["N", 0.1703, 0.1689, 0.0134], ["N", 0.3375, 0.5024, 0.0131], ["N", 0.5031, 0.8321, 0.0131], ["N", 0.5045, 0.3399, 0.0137], ["N", 0.6733, 0.6703, 0.0158], ["N", 0.837, 0.0045, 0.0145], ["N", 0.6682, 0.1703, 0.014], ["N", 0.8389, 0.5036, 0.0145], ["N", 0.0054, 0.8425, 0.0127], ["N", 0.9969, 0.3314, 0.011], ["Ga", 0.1666, 0.6674, 0.0554], ["Ga", 0.3331, 0.0002, 0.0553], ["Ga", 0.1669, 0.1646, 0.0557], ["Ga", 0.3358, 0.502, 0.0559], ["Ga", 0.5009, 0.8333, 0.0552], ["Ga", 0.5008, 0.3342, 0.0553], ["Ga", 0.6677, 0.6674, 0.0564], ["Ga", 0.8341, 0.0007, 0.0554], ["Ga", 0.6672, 0.1675, 0.0554], ["Ga", 0.8337, 0.5004, 0.0557], ["Ga", 0.0011, 0.8352, 0.0549], ["Ga", 0.9971, 0.3326, 0.0552], ["N", 0.0, 0.5, 0.0694], ["N", 0.1667, 0.8333, 0.0694], ["N", 0.0, 0.0, 0.0694], ["N", 0.1667, 0.3333, 0.0694], ["N", 0.3333, 0.6667, 0.0694], ["N", 0.3333, 0.1667, 0.0694], ["N", 0.5, 0.5, 0.0694], ["N", 0.6667, 0.8333, 0.0694], ["N", 0.5, 0.0, 0.0694], ["N", 0.6667, 0.3333, 0.0694], ["N", 0.8333, 0.6667, 0.0694], ["N", 0.8333, 0.1667, 0.0694], ["Ga", 0.0, 0.5, 0.1113], ["Ga", 0.1667, 0.8333, 0.1113], ["Ga", 0.0, 0.0, 0.1113], ["Ga", 0.1667, 0.3333, 0.1113], ["Ga", 0.3333, 0.6667, 0.1113], ["Ga", 0.3333, 0.1667, 0.1113], ["Ga", 0.5, 0.5, 0.1113], ["Ga", 0.6667, 0.8333, 0.1113], ["Ga", 0.5, 0.0, 0.1113], ["Ga", 0.6667, 0.3333, 0.1113], ["Ga", 0.8333, 0.6667, 0.1113], ["Ga", 0.8333, 0.1667, 0.1113], ["N", 0.1667, 0.6667, 0.1251], ["N", 0.3333, 1.0, 0.1251], ["N", 0.1667, 0.1667, 0.1251], ["N", 0.3333, 0.5, 0.1251], ["N", 0.5, 0.8333, 0.1251], ["N", 0.5, 0.3333, 0.1251], ["N", 0.6667, 0.6667, 0.1251], ["N", 0.8333, 1.0, 0.1251], ["N", 0.6667, 0.1667, 0.1251], ["N", 0.8333, 0.5, 0.1251], ["N", 0.0, 0.8333, 0.1251], ["N", 1.0, 0.3333, 0.1251], ["Ga", 0.1667, 0.6667, 0.167], ["Ga", 0.3333, 1.0, 0.167], ["Ga", 0.1667, 0.1667, 0.167], ["Ga", 0.3333, 0.5, 0.167], ["Ga", 0.5, 0.8333, 0.167], ["Ga", 0.5, 0.3333, 0.167], ["Ga", 0.6667, 0.6667, 0.167], ["Ga", 0.8333, 1.0, 0.167], ["Ga", 0.6667, 0.1667, 0.167], ["Ga", 0.8333, 0.5, 0.167], ["Ga", 0.0, 0.8333, 0.167], ["Ga", 1.0, 0.3333, 0.167], ["N", 0.0, 0.5, 0.1807], ["N", 0.1667, 0.8333, 0.1807], ["N", 0.0, 0.0, 0.1807], ["N", 0.1667, 0.3333, 0.1807], ["N", 0.3333, 0.6667, 0.1807], ["N", 0.3333, 0.1667, 0.1807], ["N", 0.5, 0.5, 0.1807], ["N", 0.6667, 0.8333, 0.1807], ["N", 0.5, 0.0, 0.1807], ["N", 0.6667, 0.3333, 0.1807], ["N", 0.8333, 0.6667, 0.1807], ["N", 0.8333, 0.1667, 0.1807], ["Ga", 0.0, 0.5, 0.2227], ["Ga", 0.1667, 0.8333, 0.2227], ["Ga", 0.0, 0.0, 0.2227], ["Ga", 0.1667, 0.3333, 0.2227], ["Ga", 0.3333, 0.6667, 0.2227], ["Ga", 0.3333, 0.1667, 0.2227], ["Ga", 0.5, 0.5, 0.2227], ["Ga", 0.6667, 0.8333, 0.2227], ["Ga", 0.5, 0.0, 0.2227], ["Ga", 0.6667, 0.3333, 0.2227], ["Ga", 0.8333, 0.6667, 0.2227], ["Ga", 0.8333, 0.1667, 0.2227], ["N", 0.1667, 0.6667, 0.2364], ["N", 0.3333, 1.0, 0.2364], ["N", 0.1667, 0.1667, 0.2364], ["N", 0.3333, 0.5, 0.2364], ["N", 0.5, 0.8333, 0.2364], ["N", 0.5, 0.3333, 0.2364], ["N", 0.6667, 0.6667, 0.2364], ["N", 0.8333, 1.0, 0.2364], ["N", 0.6667, 0.1667, 0.2364], ["N", 0.8333, 0.5, 0.2364], ["N", 0.0, 0.8333, 0.2364], ["N", 1.0, 0.3333, 0.2364], ["H", 0.3333, 1.0, 0.2583], ["H", 0.1667, 0.1667, 0.2583], ["H", 0.3333, 0.5, 0.2583], ["H", 0.5, 0.8333, 0.2583], ["H", 0.6667, 0.6667, 0.2583], ["H", 0.6667, 0.1667, 0.2583], ["H", 0.8333, 0.5, 0.2583], ["H", 0.0, 0.8333, 0.2583], ["H", 1.0, 0.3333, 0.2583], ["O", 0.6221, 0.633, 0.7441], ["O", 0.3867, 0.1496, 0.796], ["Be", 0.486, 0.2884, 0.7813], ["O", 0.6071, 0.0776, 0.9125], ["O", 0.5462, 0.5494, 0.961], ["Be", 0.6249, 0.0582, 0.9445], ["Mg", 0.4654, 0.9298, 0.8448], ["Be", 0.6984, 0.8194, 0.9104], ["Mg", 0.1973, 0.9001, 0.8855], ["O", 0.3656, 0.4046, 0.9178], ["Mg", 0.9396, 0.7277, 0.921], ["Be", 0.7075, 0.6855, 0.9506], ["Be", 0.5269, 0.7843, 0.8866], ["Be", 0.1426, 0.0996, 0.71], ["Be", 0.2373, 0.7137, 0.7202], ["O", 0.0805, 0.938, 0.6975], ["O", 0.3528, 0.0617, 0.9041], ["Mg", 0.3569, 0.2446, 0.8954], ["O", 0.0567, 0.2759, 0.8144], ["O", 0.0413, 0.1497, 0.6986], ["Be", 0.9682, 0.2147, 0.7176], ["O", 0.8706, 0.949, 0.7781], ["Mg", 0.594, 0.9742, 0.7883], ["O", 0.8331, 0.317, 0.8954], ["Mg", 0.2778, 0.7934, 0.657], ["O", 0.3501, 0.2676, 0.8535], ["Mg", 0.0183, 0.2176, 0.6616], ["Be", 0.8266, 0.9863, 0.9506], ["O", 0.6906, 0.3724, 0.9615], ["O", 0.0069, 0.5371, 0.9589], ["Be", 0.3545, 0.8637, 0.7614], ["O", 0.5403, 0.124, 0.8598], ["O", 0.3855, 0.8951, 0.7942], ["O", 0.4319, 0.598, 0.6993], ["Mg", 0.8735, 0.107, 0.8154], ["O", 0.6274, 0.4081, 0.7925], ["Mg", 0.1351, 0.5287, 0.758], ["Mg", 0.6424, 0.587, 0.7831], ["Be", 0.1672, 0.6706, 0.9569], ["Mg", 0.9644, 0.6825, 0.7774], ["O", 0.1002, 0.6194, 0.8417], ["Mg", 0.5861, 0.2864, 0.7214], ["O", 0.3532, 0.9926, 0.7485], ["Mg", 0.0309, 0.0561, 0.917], ["Mg", 0.3577, 0.5269, 0.6607], ["O", 0.4546, 0.3143, 0.7492], ["Mg", 0.7086, 0.5848, 0.6732], ["Mg", 0.1259, 0.2777, 0.7731], ["Be", 0.5107, 0.1119, 0.894], ["O", 0.9143, 0.7458, 0.7424], ["Mg", 0.0088, 0.4429, 0.8197], ["O", 0.3314, 0.1406, 0.6425], ["Be", 0.8415, 0.2185, 0.7543], ["O", 0.6759, 0.8227, 0.8726], ["Be", 0.0068, 0.6421, 0.8655], ["O", 0.0836, 0.6085, 0.7248], ["O", 0.8262, 0.1514, 0.64], ["Mg", 0.462, 0.3064, 0.6641], ["O", 0.2871, 0.6355, 0.961], ["O", 0.6534, 0.8598, 0.636], ["O", 0.8241, 0.9793, 0.9161], ["O", 0.5875, 0.5335, 0.8515], ["Be", 0.9221, 0.5906, 0.6537], ["O", 0.3682, 0.6962, 0.6399], ["O", 0.7157, 0.9647, 0.6845], ["O", 0.8139, 0.3869, 0.8288], ["O", 0.6124, 0.8779, 0.7521], ["O", 0.8687, 0.9288, 0.8337], ["O", 0.4155, 0.7528, 0.8643], ["O", 0.4946, 0.0038, 0.9627], ["Mg", 0.3466, 0.01, 0.7078], ["Be", 0.2198, 0.3685, 0.9056], ["O", 0.7724, 0.0985, 0.9597], ["Mg", 0.7711, 0.3493, 0.7871], ["Mg", 0.0341, 0.9423, 0.7608], ["O", 0.6201, 0.9118, 0.825], ["O", 0.8346, 0.5188, 0.9186], ["Be", 0.542, 0.1185, 0.6572], ["O", 0.8359, 0.6582, 0.9621], ["Be", 0.3134, 0.1989, 0.7382], ["O", 0.8318, 0.6458, 0.6399], ["O", 0.5453, 0.1259, 0.691], ["O", 0.74, 0.7024, 0.9158], ["O", 0.992, 0.043, 0.9594], ["Mg", 0.5396, 0.6965, 0.839], ["O", 0.7511, 0.2913, 0.7392], ["Mg", 0.7421, 0.2434, 0.8567], ["O", 0.8331, 0.0924, 0.7348], ["Mg", 0.9193, 0.4354, 0.7154], ["O", 0.3588, 0.1853, 0.9603], ["O", 0.8695, 0.6458, 0.8635], ["O", 0.9694, 0.494, 0.6395], ["O", 0.809, 0.1088, 0.8567], ["O", 0.2726, 0.8189, 0.6962], ["Be", 0.7747, 0.9675, 0.7558], ["O", 0.4853, 0.9702, 0.6411], ["O", 0.9913, 0.0181, 0.644], ["O", 0.8229, 0.6981, 0.8021], ["O", 0.1735, 0.4779, 0.9027], ["Be", 0.3557, 0.5161, 0.8037], ["O", 0.8837, 0.5579, 0.6858], ["O", 0.7727, 0.1629, 0.7853], ["O", 0.0964, 0.6856, 0.8943], ["O", 0.1827, 0.8205, 0.9592], ["Mg", 0.7931, 0.1211, 0.899], ["O", 0.273, 0.4775, 0.7752], ["Mg", 0.2254, 0.6258, 0.8746], ["O", 0.9841, 0.5188, 0.7829], ["O", 0.8995, 0.2772, 0.6915], ["O", 0.2766, 0.927, 0.8474], ["Be", 0.8501, 0.851, 0.8054], ["Mg", 0.6828, 0.5418, 0.8895], ["O", 0.1412, 0.2202, 0.8917], ["Be", 0.7371, 0.9473, 0.8491], ["Be", 0.5087, 0.8385, 0.6403], ["Be", 0.8262, 0.5127, 0.9522], ["Be", 0.7339, 0.3628, 0.9096], ["Mg", 0.9999, 0.4803, 0.914], ["Be", 0.7401, 0.9983, 0.6528], ["Mg", 0.8263, 0.3239, 0.6577], ["Mg", 0.6031, 0.7822, 0.7072], ["Mg", 0.0172, 0.735, 0.7078], ["Mg", 0.7506, 0.5293, 0.8307], ["O", 0.16, 0.1357, 0.7483], ["O", 0.633, 0.2695, 0.6424], ["Mg", 0.3884, 0.1297, 0.8378], ["Mg", 0.8741, 0.83, 0.8689], ["Mg", 0.7103, 0.1127, 0.707], ["O", 0.1437, 0.8267, 0.6399], ["O", 0.1831, 0.3657, 0.643], ["Mg", 0.409, 0.5881, 0.9362], ["Mg", 0.1495, 0.9921, 0.6571], ["Mg", 0.4844, 0.4766, 0.7209], ["Mg", 0.1705, 0.2777, 0.8489], ["O", 0.5824, 0.4193, 0.6951], ["Mg", 0.5116, 0.3643, 0.9437], ["O", 0.5816, 0.3357, 0.9036], ["Mg", 0.3413, 0.0111, 0.945], ["Mg", 0.4636, 0.6791, 0.7609], ["O", 0.014, 0.3246, 0.745], ["O", 0.029, 0.9006, 0.8974], ["O", 0.7642, 0.7513, 0.6986], ["O", 0.3187, 0.7238, 0.748], ["Mg", 0.1968, 0.7957, 0.8174], ["Be", 0.77, 0.7053, 0.7298], ["Mg", 0.901, 0.9415, 0.686], ["O", 0.4998, 0.4851, 0.6434], ["Be", 0.3099, 0.0022, 0.7814], ["O", 0.1357, 0.8739, 0.7856], ["O", 0.3113, 0.1738, 0.7049], ["O", 0.3288, 0.4734, 0.8357], ["Be", 0.4338, 0.4252, 0.8469], ["O", 0.5085, 0.6345, 0.7987], ["O", 0.5352, 0.76, 0.9172], ["O", 0.7256, 0.8299, 0.9636]]}, "definitions": "The barrier for holes is the channel's valence edge less the insulator's, and that for electrons is the insulator's conduction edge less the channel's. By our own rule, the glass's valence edge passes over one filled level for every 20 anions, which in oxides usually puts it 0.2 to 0.7 eV under the highest, and with nitrogen can put it further. Its conduction edge passes over up to as many empty levels that are spread over fewer than ten atoms.", "run_times": ["r²SCAN and HSE06 on the channel's crystal (4 atoms): 11 s on 16 vCPUs (Intel Xeon).", "melt, quench and vibrations of the glass with PET-MAD, 6 runs (140 atoms): 1,570 to 3,437 s each on 4 vCPUs (AMD EPYC, Intel Xeon).", "r²SCAN relaxation of the glass in the DFT code, 6 runs (140 atoms): 161 to 598 s each on 16 vCPUs (Intel Xeon).", "levels of the glass in the DFT code, once with HSE06 and twice with dielectric-dependent PBE0, 6 runs (140 atoms): 346 to 838 s each on 16 vCPUs (Intel Xeon).", "melt and quench of the insulator on the channel with PET-MAD, 10 runs (323 atoms): 619 to 3,010 s each on 16 vCPUs (AMD EPYC, Intel Xeon).", "r²SCAN relaxation of the stack in the DFT code, 10 runs (413 atoms): 394 to 1,127 s each on 16 vCPUs (Intel Xeon)."]}